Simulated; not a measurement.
{"formula": "Ra3CaU2O9", "space_group": "P-3m1", "property": "refractive index and optical absorption", "method": {"name": "r²SCAN+U by independent particles, moved to HSE06's gap, without excitons, local fields, phonons or spin–orbit coupling", "program": "dft", "known_error": "We have no test on magnets, and in our tests on 54 other crystals with direct gaps over 1.2 eV, it missed the refractive index measured below the gap by 3% on average."}, "notes": ["In a magnet one shift for all transitions is crude, and those within an ion's own shell, which colour many such crystals, are missing. With uranium, spin–orbit coupling could lower the edge by anything from almost nothing to about 1.2 eV, and no value from this spectrum is corrected for that. If p, d or f levels of uranium form a band edge, spin–orbit coupling mixes them, which can brighten a weak or forbidden transition, though not one that parity forbids, and can shrink the spread between polarisations. r²SCAN+U misplaces the f levels of uranium, so the transitions from or to them are unreliable.", "Spin–orbit coupling, which is left out, splits a partly filled f shell, and may change the gap and this spectrum markedly.", "The onsets share the error of HSE06's gap. We have no test on such magnets, and in our tests on four magnetic dioxides of actinides HSE06 missed the measured gap by 0.3 eV on average.", "The remaining notes are on the crystal's structure and ground state.", "Nearly all the compounds of Ra from which the hull is built are copies of like elements' compounds, so a missing competing phase is likelier than usual.", "The ground state's moments on uranium are the spins alone, without the orbital moments that spin–orbit coupling brings. The real moments on uranium, and their order, may be quite different, or they may vanish.", "In our tests on UO₂, CeO₂ and CeF₃, the gap in r²SCAN+U was about 1 to 3 eV too narrow (against the measured gaps in Chen and Kaltsoyannis, J. Phys. Chem. C 126, 11426, 2022; Lukens et al., Chemical Science, 2023; and Itoh et al., Journal of Luminescence, 2009).", "With spin–orbit coupling a gap in r²SCAN+U is usually too narrow, so it needn't be nearer the real one than the gap without.", "r²SCAN+U can choose the wrong magnetic order, or give one to a crystal that really has none."], "values": {"refractive_index_at_long_wavelengths": 1.99, "electronic_permittivity": 3.97, "refractive_index_at_589_nm": 2.03, "refractive_index_at_589_nm_by_polarisation": {"across c": 2.03, "along c": 2.04}, "birefringence_at_long_wavelengths": 0.008, "birefringence_at_589_nm": 0.01, "abbe_number": 37, "onset_of_direct_absorption_at_1_per_μm_eV": 5.23, "onset_above_band_gap_eV": 1.35, "onset_of_direct_absorption_at_10_per_μm_eV": 5.48, "direct_absorption_at_589_nm_per_μm": 0, "efficiency_of_an_ideal_solar_cell_0.5_μm_thick_by_direct_absorption_percent": 0.0}, "structure": {"cell": {"a": 6.246, "c": 7.668}, "sites": [["Ra", "1a", 0, 0, 0], ["Ra", "2d", "1/3", "2/3", 0.3471], ["Ca", "1b", 0, 0, 0.5], ["U", "2d", "1/3", "2/3", 0.8317], ["O", "3e", 0.5, 0, 0], ["O", "6i", 0.1744, 0.8256, 0.6758]], "relaxed_in": "r²SCAN+U (U = 1 eV on uranium)", "starting_structure": "a guess, made by putting other elements into another crystal's structure, with its cell estimated from like compounds, by learned potentials and a fit to DFT's volumes"}, "ground_state": {"method": "r²SCAN+U", "program": "dft", "energy_above_hull_meV_per_atom": 0, "magnetic_order": "antiferromagnetic"}, "notes_on_the_results": {"notes": ["Every transition is moved up by 1.21 eV, which makes the least direct gap 3.90 eV, as in HSE06. That is also its band gap, to within 0.02 eV.", "The transition across r²SCAN+U's least direct gap, at Γ, is forbidden or nearly so: its Kane energy 2|p|²/m is under 0.01 eV. The first transition at that point whose mean Kane energy is 1 eV or more lies 1.76 eV higher.", "Direct absorption that is under 1 per μm, but can still matter in a thick piece, begins at the least direct gap of 3.90 eV.", "Some polarisation reaches 1 per μm at 5.20 eV, and at 5.28 eV all of them do, a spread of 0.08 eV. By axis, it is first reached at 5.28 eV across c and 5.20 eV along c.", "Up to 11 eV, the mean ε₂, smoothed by 0.1 eV, has peaks of 3.1 at 5.9 eV and 6.8 at 9.1 eV."]}, "run_times": {"this_property": ["HSE06 single point with band energies, 2 runs (15 atoms, 36 k-points, bands at 3 k-points, spin-polarised): 2.8 to 3.4 min each on 32 vCPUs (Intel Xeon).", "PBEsol+U single point, 2 runs (15 atoms, 18 k-points, spin-polarised): 14 to 18 s each on 4 vCPUs (Intel Xeon).", "PBEsol+U search for the lowest filling of the orbitals (15 atoms, 18 k-points, spin-polarised, light settings): 11 s on 4 vCPUs (Intel Xeon).", "r²SCAN+U single point with independent-particle optics, 2 runs (15 atoms, 144 k-points, spin-polarised): 2.4 min (1 k-point for the optics, 70 empty bands) and 54 min (97 empty bands, k·p interpolation between the k-points) on 4 vCPUs (Intel Xeon).", "Together these used 7.1 vCPU-hours."]}}